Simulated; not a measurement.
{"formula": "YMn2O5", "space_group": "Pbam", "property": "relaxed structure and formation energy", "method": {"name": "r²SCAN+U (U = 1.7 eV on Mn)", "program": "dft", "known_error": "On oxides and halides with a U in our tests, it missed measured formation enthalpies by 0.03 eV per atom and volumes by 1% on average. Its competing phases and elements may have used any of our builds. Put on one zero, their energies agreed within 0.13 meV per atom in nine of ten, but about one magnetic run in fifty ended in another state."}, "notes": ["A learned potential took the relaxation's first steps, and DFT finished it. No distortion of lower symmetry was looked for, except any that an order of spins or orbitals brings, so the crystal may be unstable against one.", "The hull is built from a list of measured and predicted phases of these elements, in the same method. Most of those were relaxed by a learned potential and then loosely by DFT, which in a few left the potential's cell as it was.", "The energies of the metals with a U, and of O₂, F₂ and Cl₂, each have a shift that is fitted to measured formation enthalpies.", "A label such as Mn1 counts that element's sites, in the structure's order.", "The formation energy is relative to hcp Y (ferromagnetic in r²SCAN, unlike the real metal; the moments lower that metal by about 40 meV per Y atom), Mn's fitted energy and O₂'s fitted energy.", "Our list of phases has no other structure of this formula, so none was compared.", "Its gap is called direct or indirect in the zone of the magnetic cell, which is twice as large as the crystal's primitive cell and folds its bands.", "In our tests on oxides, the gap in r²SCAN with a U missed measured ones by 0.5 eV on average, and was about as often too wide as too narrow.", "r²SCAN+U can choose the wrong magnetic order, or give one to a crystal that really has none."], "caution": "Some of these results are doubtful; see the notes after them.", "values": {"formation_energy_eV_per_atom": -2.675, "energy_above_hull_meV_per_atom": 0, "band_gap_eV": 1.77, "gap_is_direct": false, "least_direct_gap_eV": 1.8, "density_g_per_cm3": 5.28, "volume_Å3_per_atom": 10.96, "magnetic_order": "antiferromagnetic", "kind_of_order_is_decided_in_this_method": true, "net_moment_μB_per_formula_unit": 0.0, "dimensions_of_bonding": 3, "is_polar": false, "nearest_neighbours_Å": {"Mn–O": 1.86, "Y–O": 2.32}, "neighbours": {"Y": "8 O at 2.32 to 2.47 Å", "Mn1": "6 O (2 at 1.86, 2 at 1.91 and 2 at 1.93 Å) [MnO₆ octahedron, angles 83 to 97°]", "Mn2": "5 O (2 at 1.91, 2 at 1.93 and 1 at 2.03 Å) [MnO₅ square pyramid]", "O1 and O2": "2 Mn at 1.93 Å (95 to 97° apart) and 2 Y at 2.32 to 2.41 Å", "O3": "3 Mn (2 at 1.86 and 1 at 2.03 Å)", "O4": "2 Mn at 1.91 Å (122° apart) and 2 Y at 2.34 and 2.47 Å"}, "shortest_distances_of_other_pairs_Å": {"Mn–Mn": 2.79, "Y–Mn": 3.28, "Y–Y": 3.53}, "lowest_mixture_of_other_formulas": [{"formula": "Y2Mn2O7", "space_group": "Fd-3m", "share_of_atoms": 0.688, "formation_energy_eV_per_atom": -2.906, "structure_is_from": "the Materials Project"}, {"formula": "Mn2O3", "space_group": "Pbca", "share_of_atoms": 0.312, "formation_energy_eV_per_atom": -2.018, "structure_is_from": "the Materials Project"}], "energy_above_that_mixture_meV_per_atom": -46}, "measured": ["Measured: optical gap 1.21 eV."], "structure": {"cell": {"a": 7.266, "b": 8.49, "c": 5.686}, "sites": [["Y", "4g", 0.1379, 0.3288, 0], ["Mn", "4e", 0, 0, 0.2548], ["Mn", "4h", 0.0873, 0.6507, 0.5], ["O", "4f", 0, 0.5, 0.2713], ["O", "4g", 0.1624, 0.056, 0], ["O", "4h", 0.1512, 0.0675, 0.5], ["O", "8i", 0.1053, 0.794, 0.2428]], "relaxed_in": "r²SCAN+U (U = 1.7 eV on Mn)", "before_relaxation": {"source": "a calculated one from the Materials Project", "space_group": "Pbam", "cell": {"a": 7.247, "b": 8.479, "c": 5.682}, "sites": [["Y", "4g", 0.1376, 0.3287, 0], ["Mn", "4e", 0, 0, 0.2544], ["Mn", "4h", 0.0883, 0.6506, 0.5], ["O", "4f", 0, 0.5, 0.2718], ["O", "4g", 0.1631, 0.056, 0], ["O", "4h", 0.1532, 0.0665, 0.5], ["O", "8i", 0.1055, 0.7936, 0.244]]}}, "notes_on_the_results": {"notes": ["Through its 8 O, Y shares edges with 3 Y and 6 Mn, and corners with 2 Y and 4 Mn. Through its 6 O, Mn1 shares edges with 4 Y and 2 Mn, and corners with 4 Mn (Mn–O–Mn 122 to 131°). Through its 5 O, Mn2 shares edges with 2 Y and 1 Mn, and corners with 4 Y and 4 Mn (Mn–O–Mn 122 to 131°).", "The relaxed crystal is itself among the listed phases, one from the Materials Project, and the Materials Project or the COD lists a sample in its space group.", "Occupations of the d shells' natural orbitals, out of 1 for each spin, with U = 1.7 eV on Mn: Mn1, majority 0.99 × 3, 0.51, 0.48 and minority 0.33, 0.31, 0.13, 0.12, 0.11; Mn2, majority 1.00, 0.99 × 2, 0.96, 0.46 and minority 0.26, 0.14, 0.09, 0.08, 0.07.", "The electrons with a U may settle in several states, and this is the lowest that a search found in this cell."]}, "run_times": {"relaxation_and_ground_state": ["The learned potential PET-OMat, first guess at the structure, which DFT may not use (32 atoms): 9 s on 4 vCPUs (Intel Xeon).", "r²SCAN+U single point, 10 runs (32 atoms, spin-polarised): from 16 s (24 k-points) to 36 s (24 k-points, light settings) on 4 vCPUs (AMD EPYC), summing to 4.5 min.", "r²SCAN+U single point, 44 runs (spin-polarised): from 9 s (32 atoms, 24 k-points, light settings) to 80 s (64 atoms, 64 k-points) on 16 vCPUs (AMD EPYC), summing to 14 min.", "r²SCAN+U search for the lowest filling of the orbitals, 2 runs (spin-polarised, light settings): 43 s (64 atoms, 6 k-points) and 54 s (32 atoms, 8 k-points) on 4 vCPUs (AMD EPYC).", "r²SCAN+U relaxation, 4 runs (spin-polarised): from 18 s (32 atoms, 24 k-points, 5 steps) to 34 s (64 atoms, 12 k-points, 5 steps) on 16 vCPUs (AMD EPYC), summing to 97 s.", "r²SCAN+U single point with band energies, 2 runs (64 atoms, 64 k-points, spin-polarised): 2.0 min (bands at 23 k-points) and 2.4 min (bands at 33 k-points) on 16 vCPUs (AMD EPYC).", "Together these used 5.7 vCPU-hours."]}}